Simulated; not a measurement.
{"formula": "Nb2Si", "space_group": "I4/mcm", "property": "plasma frequency and Fermi velocity", "method": {"name": "r²SCAN", "program": "The DFT code and BoltzTraP2 26.3.1", "known_error": "In our tests on 28 metals, its plasma frequencies missed the measured ones by 13% in the median and were mostly too high, most of all in the magnets Fe and FeSn, at 1.7 and 2.6 times the measured."}, "notes": ["BoltzTraP2 interpolated the bands from 3349 irreducible k-points. The sums over the Fermi surface are at 300 K, without spin–orbit coupling. The plasma frequency is Drude's, unscreened. All electrons are taken to have one mean free path λ, which isn't calculated. Correlations that make electrons heavier are left out."], "values": {"plasma_frequency_eV": 3.23, "rms_fermi_velocity_1e5_m_per_s": 3.32, "resistivity_times_mean_free_path_1e-16_ohm_m2": 17.5, "lowest_plasma_frequency_eV": 2.87, "highest_plasma_frequency_eV": 3.85, "resistivity_times_mean_free_path_along_best_axis_1e-16_ohm_m2": 13.6, "resistivity_times_mean_free_path_along_worst_axis_1e-16_ohm_m2": 20.5}, "structure": {"cell": {"a": 6.186, "c": 5.11}, "sites": [["Nb", "8h", 0.1637, 0.6637, 0], ["Si", "4a", 0, 0, 0.25]], "relaxed_in": "r²SCAN", "starting_structure": "a calculated one, made by putting other elements into a structure from the Materials Project or the Crystallography Open Database and relaxing it with the learned potential PET-OMat"}, "ground_state": {"method": "r²SCAN", "program": "dft", "energy_above_hull_meV_per_atom": 25, "magnetic_order": "none"}, "notes_on_the_results": {"notes": ["The plasma frequency is 2.87 eV in the ab plane and 3.85 along c, with a root mean square of 3.23. On their own k-mesh, these sums have 0.59 states per eV and atom at the Fermi level.", "The resistivity times λ is 20.5 × 10⁻¹⁶ Ω m² in the ab plane and 13.6 along c, with a harmonic mean of 17.5."]}, "run_times": {"this_property": ["r²SCAN single point with band energies, 8 runs (6 atoms, 8×8×8 k-mesh): from 5 s (bands at 75 k-points) to 26 s (bands at 1,188 k-points) on 4 vCPUs, summing to 1.8 min.", "r²SCAN single point with band energies, 2 runs (6 atoms, 8×8×8 k-mesh): 3 s (bands at 1,675 k-points) and 3 s (bands at 1,674 k-points) on one H100 GPU.", "BoltzTraP2, band interpolation and Boltzmann transport, 4 runs (6 atoms, 5 bands): from 4 s (75 irreducible k-points) to 12 s (1,188 irreducible k-points) on 4 vCPUs (Intel Xeon), summing to 26 s.", "BoltzTraP2, band interpolation and Boltzmann transport (6 atoms, 5 bands, 3,349 irreducible k-points): 72 s on 32 vCPUs (Intel Xeon).", "Together these used 47 vCPU-minutes and 6 s of an H100."]}}